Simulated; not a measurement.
{"formula": "Na2Ni2USe4", "space_group": "P-1", "property": "electric field gradients and quadrupole couplings", "method": {"name": "r²SCAN", "program": "our DFT code", "known_error": "In our tests on 74 crystals, none a known magnet or with a U, 83 quadrupole couplings lay typically 10% from the measured ones, but small ones can be far off, and in four salts with nearly degenerate d orbitals Fe's Mössbauer splittings were mostly 1.6 to 3 times too large."}, "notes": ["The gradients are for atoms at rest. Vzz is the tensor's principal value of largest size. A coupling is the size of eQVzz/h, for the isotope's tabulated quadrupole moment Q (Stone, IAEA, INDC(NDS)-0833, 2021). A site's number counts its element's sites in the structure's order.", "Spin–orbit coupling is left out, which can move the gradients at and beside U. In our tests it moved some heavy elements' by next to nothing, and Bi's in Bi₂Se₃ by over half.", "The gradient at Ni is less sure than the known error says. In our repeats of gradients over 0.3 × 10²¹ V/m² that passed our other checks, our DFT code's and VASP's sizes differed by over a quarter at 17 of 48 sites of Ni and 12 of 44 of Ir, against 4% of all others.", "The gradients are those of the magnetic state, whose order, uneven filling of the orbitals or slight distortion can give a site a gradient or an asymmetry that the structure's symmetry forbids. Where it makes a site's atoms differ, the largest is given. An NQR line leaves out the hyperfine field of that order, which would split it.", "The remaining notes are on the crystal's structure and ground state.", "A partly filled 5f shell has several states in r²SCAN, and a calculation can end in one that is up to 0.1 eV per atom above the lowest, with another gap and another ranking of the magnetic orders. In our tests, r²SCAN's volumes for metals with moments on uranium ran from 4% too small to 7% too large. An order of the 5f electrons can distort a crystal far more here than it really does: in our tests it strained a cubic one by 3.5%.", "DFT can miss strong correlation in the 5f bands of uranium, so the real states at the Fermi level may be quite different.", "r²SCAN can give a metal moments that are too large, or that the real one lacks, and can choose the wrong order."], "caution": "Some of these results are doubtful; see the notes after them.", "values": {"sites": {"Na": {"Vzz_1e21_V_per_m2": -0.31, "asymmetry": 0.97, "isotope": "23Na", "quadrupole_coupling_size_MHz": 0.768, "highest_NQR_line_MHz": 0.44}, "Ni": {"Vzz_1e21_V_per_m2": -5.96, "asymmetry": 0.69, "isotope": "61Ni", "quadrupole_coupling_size_MHz": 23.3, "highest_NQR_line_MHz": 12.6}, "U": {"Vzz_1e21_V_per_m2": null}, "Se1": {"Vzz_1e21_V_per_m2": -11.1, "asymmetry": 0.25}, "Se2": {"Vzz_1e21_V_per_m2": 9.85, "asymmetry": 0.33}}}, "structure": {"cell": {"a": 3.945, "b": 7.483, "c": 7.518, "alpha": 111.42, "beta": 91.55, "gamma": 105.01}, "sites": [["Na", "2i", 0.133, 0.2647, 0.5671], ["Ni", "2i", 0.3403, 0.6184, 0.0024], ["U", "1a", 0, 0, 0], ["Se", "2i", 0.1958, 0.4191, 0.203], ["Se", "2i", 0.489, 0.9572, 0.2507]], "relaxed_in": "r²SCAN", "starting_structure": "a calculated one from the Alexandria database"}, "ground_state": {"method": "r²SCAN", "program": "our DFT code", "energy_above_hull_meV_per_atom": 81, "magnetic_order": "ferrimagnetic", "kind_of_order_is_decided_in_this_method": false}, "notes_on_the_results": {"notes": ["In 10²¹ V/m², Vzz comes out as +7.22 (asymmetry 0.92) at U. That isn't given as a value, since the f shell may be partly filled, and this calculation can't be relied on for which of its orbitals are filled.", "At Ni, Se1 and Se2, a coarser mesh of k-points may change the gradient by up to a quarter, or by 0.04 × 10²¹ V/m² where it is small.", "Where the asymmetry is near 1, Vzz's sign and axis say little.", "The remaining notes are on the crystal's structure and ground state.", "The crystal's relaxation began in space group C2/m with 9 atoms in the primitive cell, and didn't keep that symmetry.", "The ground state's moments on uranium are the spins alone, without the orbital moments that spin–orbit coupling brings. The real moments on uranium, and their order, may be quite different, and in many such metals they vanish."]}, "run_times": {"this_property": ["Our DFT code, r²SCAN single point with electric field gradients, 2 runs (18 atoms, spin-polarised): 11 min (252 k-points) and 17 min (512 k-points) on 16 vCPUs (Intel Xeon)."]}}